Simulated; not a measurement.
{"material": "amorphous SiO₂/largely crystalline HfO₂ with an oxide layer of 75% Pa and 25% Ga", "family": "dipole layers between amorphous silica and largely crystalline hafnia", "design": {"dopant": "Pa", "codopant": "Ga", "share": 25}, "added_cations_1e14_per_cm2": {"Ga": 1.81, "Pa": 5.44}, "method": "Learned potentials made this structure. NEP89 quenched the two films, and PET-MAD relaxed them, and then, with every mass set to 25 u, melted the middle of the stack at 5000 K, held it at 3200 K for 4.5 ps, cooled it to 1400 K in 9 ps and then to 100 K, and relaxed it. r²SCAN at 500 eV (PAW, Γ point, dipole correction) then relaxed it for up to 12 steps, towards 0.12 eV/Å. Atoms tagged 0 stayed where the potentials put them, and those tagged 2 moved as one body. The undoped stacks' and crystalline oxides' values were calculated beforehand in the DFT code, with the same PAW files. A threshold shift is the vacuum step of a blank, which is the same stack with a layer of HfO₂, less this stack's.", "check_against_measurements": "This method missed its check: for six elements, differences between mean shifts were 0.32 V off, where 0.25 was allowed and predicting no change gives 0.44. That supports a large change's direction, and not its size. The other quantities are unchecked. No measured shift was compared for Ga. No measured shift was compared for Pa.", "limits": "There is no silicon channel, gate metal or fixed charge, and the layer was put at the interface by hand. The potentials have no explicit long-range electrostatics. PET-MAD's energies favour large dipoles more than r²SCAN's do, so it probably exaggerates differences between layers. The slab's free faces can set its gap. The melt's height is fixed by an assumed volume for each oxide, which the added thickness mostly repeats.", "note": "This is one small glass. Its step scatters from glass to glass by 0.6 to 1.2 V, depending on the layer, so only the mean of many is a prediction. A state's shares are as the DFT code divides it among the atoms, and another division would give other shares.", "zero_of_the_shifts": "The blank only adds HfO₂ to HfO₂, which should shift nothing, yet its vacuum step lies 0.26 ± 0.05 V from that of the stack with no layer, for an unknown cause. So the zero of these shifts is unsure by about that much, and those from the blank were mostly more negative than the measured ones. This layer's mean shift is negative from the blank and positive from the stack with no layer, so the calculation doesn't show which way it moves a threshold.", "threshold_shift_of_all_cells_V": {"mean": -0.136, "standard_error": 0.065, "cells": 128, "mean_from_the_stack_with_no_layer": 0.129}, "r2SCAN": {"vacuum_step_hafnia_less_silica_eV": -2.285, "slab_gap_eV": 2.397, "highest_filled_state_shares": {"O": 0.89, "Si": 0.02, "Hf": 0.0, "Pa": 0.08, "Ga": 0.01}, "lowest_empty_state_shares": {"O": 0.11, "Si": 0.0, "Hf": 0.01, "Pa": 0.88, "Ga": 0.0}, "threshold_shift_V": 1.056, "largest_force_left_eV_per_angstrom": 0.901, "dopants": {"Ga": {"effective_coordination_number": 4.49, "oxygen_bond_angstrom": 1.878, "share_of_its_oxygens_on_Si": 0.44, "share_of_its_oxygens_on_Hf": 0.67}, "Pa": {"effective_coordination_number": 5.15, "oxygen_bond_angstrom": 2.162, "share_of_its_oxygens_on_Si": 0.3, "share_of_its_oxygens_on_Hf": 0.73}}, "Si_O_Si_bridges": 41, "oxygens_on_one_Si": 14, "O_O_bonds": 0}, "structure_from_the_learned_potentials": {"cell_angstrom": [10.5, 10.5, 30.0], "elements": "O Si O O Si Si O O O O O Si O Si O Si O O Si O O O O Si Si O Si O Si O Si O O O Si Si O O Si O O O Si O Si O Si Si Si O O O Si Si O O O Si O O O O O O O Si O O O O O O O O O Hf Hf O O O O O O O O Hf O O O O O O O Hf O O O O O O Hf Hf O O O O Hf O Hf Hf O O O Hf Hf O O O O Hf O O O Hf O Hf O O O Hf Hf Hf O Hf O Hf O Hf Hf Hf Hf O O Hf Pa O Pa O O Pa Ga O O O O O O O O Pa O Ga O O Pa Pa O O O O", "tags": "10000011001001100010110110111100101010111001000100110000111000100000101021221112222212211222121221111221111112211112122111212222222222111122111111111111111111111111111111", "positions_angstrom": [[8.846, 9.34, 9.889], [5.124, 1.172, 6.463], [5.323, 3.706, 8.801], [8.865, 1.651, 6.166], [7.66, 2.62, 6.685], [10.136, 1.412, 7.136], [4.353, 10.128, 13.38], [3.141, 0.033, 11.078], [8.237, 4.099, 6.432], [4.528, 6.225, 8.807], [2.992, 8.452, 17.484], [8.641, 9.618, 8.293], [7.549, 8.554, 5.441], [2.851, 10.263, 12.701], [2.116, 8.885, 12.975], [0.167, 6.698, 8.827], [8.772, 8.165, 7.591], [3.753, 8.69, 9.268], [2.597, 9.834, 9.693], [9.89, 0.076, 8.014], [1.142, 2.758, 10.462], [0.689, 6.506, 14.035], [0.75, 8.021, 8.031], [8.632, 4.762, 11.554], [10.172, 8.768, 10.724], [2.434, 0.303, 8.327], [6.361, 6.907, 11.495], [7.774, 6.082, 11.298], [2.288, 3.659, 11.201], [3.15, 4.409, 10.076], [5.025, 7.752, 8.852], [9.002, 6.321, 5.623], [6.315, 1.758, 10.492], [10.246, 2.674, 8.165], [6.625, 4.962, 15.616], [6.013, 2.256, 8.998], [7.617, 3.444, 11.795], [3.163, 4.462, 7.404], [10.173, 2.896, 9.79], [3.442, 2.864, 12.006], [6.458, 8.079, 12.621], [3.552, 1.296, 6.083], [1.809, 5.321, 7.102], [9.898, 8.825, 12.29], [9.44, 5.14, 6.651], [1.423, 5.681, 8.654], [2.34, 0.419, 6.717], [0.551, 5.043, 13.445], [8.935, 7.883, 5.982], [7.305, 10.165, 7.568], [1.085, 9.42, 10.176], [9.541, 4.831, 12.869], [4.047, 4.688, 8.796], [1.264, 8.144, 6.482], [5.156, 1.198, 8.101], [0.493, 4.634, 6.381], [6.092, 7.73, 10.076], [7.788, 1.874, 11.261], [9.54, 4.317, 10.273], [9.471, 5.82, 8.129], [0.996, 1.225, 6.311], [10.416, 8.448, 5.578], [2.234, 3.334, 17.13], [2.024, 6.709, 6.235], [6.22, 2.295, 5.973], [6.49, 9.203, 6.52], [7.465, 2.416, 8.289], [5.609, 8.139, 7.376], [10.303, 7.172, 10.298], [2.268, 9.375, 6.194], [9.148, 1.791, 10.396], [5.518, 10.246, 5.786], [4.386, 5.076, 24.509], [0.331, 4.983, 20.664], [6.871, 10.325, 22.741], [8.346, 3.326, 24.128], [4.448, 6.735, 20.494], [0.86, 6.893, 19.07], [8.186, 1.342, 19.84], [1.621, 3.322, 22.742], [4.388, 8.574, 24.505], [6.868, 3.326, 22.745], [9.593, 3.334, 22.541], [4.389, 1.575, 24.506], [0.674, 3.81, 14.589], [5.756, 5.076, 23.036], [4.346, 10.327, 22.548], [5.625, 8.563, 20.941], [3.162, 8.438, 20.383], [1.621, 6.822, 22.744], [1.946, 1.57, 24.556], [9.641, 1.578, 24.494], [0.099, 1.591, 20.944], [0.507, 5.073, 23.027], [0.116, 3.063, 18.605], [7.2, 8.577, 24.556], [1.946, 5.07, 24.557], [0.454, 10.369, 18.739], [5.431, 6.977, 18.765], [3.076, 0.178, 19.0], [9.586, 10.408, 20.348], [0.51, 8.571, 23.025], [4.342, 6.828, 22.55], [5.286, 5.794, 16.136], [8.345, 5.215, 20.548], [5.826, 1.949, 13.492], [2.052, 2.226, 15.035], [8.353, 10.028, 17.639], [4.136, 4.053, 16.758], [0.511, 1.572, 23.024], [7.201, 1.574, 24.555], [3.087, 5.29, 20.206], [5.155, 1.593, 20.87], [9.605, 6.841, 20.255], [1.671, 1.61, 18.188], [1.946, 8.574, 24.556], [7.884, 10.047, 14.864], [6.87, 6.825, 22.746], [1.623, 10.323, 22.739], [9.438, 0.041, 16.011], [8.43, 2.019, 16.184], [5.5, 5.018, 20.947], [9.639, 5.078, 24.501], [4.242, 3.437, 20.391], [9.641, 8.574, 24.496], [8.347, 6.824, 24.129], [4.341, 3.331, 22.55], [9.594, 6.826, 22.54], [7.199, 5.075, 24.559], [3.092, 3.321, 24.134], [8.347, 10.324, 24.126], [5.758, 1.575, 23.034], [9.597, 10.326, 22.54], [3.093, 10.322, 24.132], [0.34, 8.672, 20.844], [1.579, 4.823, 18.839], [5.644, 10.189, 18.795], [1.686, 8.696, 19.091], [3.093, 6.821, 24.134], [5.759, 8.576, 23.034], [4.238, 10.128, 17.212], [5.689, 0.846, 16.453], [2.45, 2.888, 19.642], [4.467, 10.184, 20.468], [7.139, 8.407, 18.434], [2.117, 0.998, 13.522], [5.232, 3.721, 12.836], [8.114, 5.296, 16.083], [4.947, 3.148, 18.484], [6.835, 1.911, 17.739], [4.35, 7.103, 17.188], [8.03, 3.546, 18.316], [0.414, 1.598, 16.3], [0.256, 5.234, 17.26], [8.549, 6.956, 18.485], [1.606, 4.69, 12.251], [5.48, 8.571, 16.645], [7.844, 0.669, 12.282], [0.078, 9.256, 15.197], [9.646, 3.811, 16.536], [8.351, 8.726, 20.253], [0.536, 8.318, 13.676], [5.295, 5.679, 11.811], [6.129, 3.516, 16.236], [6.418, 10.112, 13.463], [9.132, 3.355, 20.3], [3.656, 3.484, 14.859], [3.184, 5.647, 17.587], [6.554, 4.888, 14.023], [2.871, 0.941, 16.511]]}, "structure_after_r2SCAN": {"cell_angstrom": [10.5, 10.5, 30.0], "elements": "O Si O O Si Si O O O O O Si O Si O Si O O Si O O O O Si Si O Si O Si O Si O O O Si Si O O Si O O O Si O Si O Si Si Si O O O Si Si O O O Si O O O O O O O Si O O O O O O O O O Hf Hf O O O O O O O O Hf O O O O O O O Hf O O O O O O Hf Hf O O O O Hf O Hf Hf O O O Hf Hf O O O O Hf O O O Hf O Hf O O O Hf Hf Hf O Hf O Hf O Hf Hf Hf Hf O O Hf Pa O Pa O O Pa Ga O O O O O O O O Pa O Ga O O Pa Pa O O O O", "tags": "10000011001001100010110110111100101010111001000100110000111000100000101021221112222212211222121221111221111112211112122111212222222222111122111111111111111111111111111111", "positions_angstrom": [[8.866, 9.366, 9.893], [5.124, 1.172, 6.463], [5.323, 3.706, 8.801], [8.865, 1.651, 6.166], [7.66, 2.62, 6.685], [10.136, 1.412, 7.136], [4.624, 10.192, 13.335], [3.279, 0.083, 11.003], [8.237, 4.099, 6.432], [4.528, 6.225, 8.807], [3.325, 8.865, 16.826], [8.641, 9.618, 8.293], [7.549, 8.554, 5.441], [3.118, 10.219, 12.614], [2.47, 8.778, 12.863], [0.167, 6.698, 8.827], [8.772, 8.165, 7.591], [3.753, 8.69, 9.268], [2.648, 9.851, 9.671], [9.89, 0.076, 8.014], [1.051, 2.828, 10.429], [0.729, 6.715, 13.847], [0.75, 8.021, 8.031], [8.555, 4.821, 11.43], [10.226, 8.831, 10.692], [2.434, 0.303, 8.327], [6.377, 7.051, 11.427], [7.675, 6.101, 11.089], [2.098, 3.824, 11.13], [3.296, 4.273, 10.151], [5.025, 7.752, 8.852], [9.002, 6.321, 5.623], [6.306, 1.762, 10.488], [10.246, 2.674, 8.165], [6.914, 5.204, 15.056], [6.013, 2.256, 8.998], [7.603, 3.486, 11.727], [3.163, 4.462, 7.404], [10.071, 2.883, 9.77], [2.916, 3.126, 12.307], [6.621, 8.136, 12.616], [3.552, 1.296, 6.083], [1.809, 5.321, 7.102], [10.062, 8.999, 12.27], [9.44, 5.14, 6.651], [1.423, 5.681, 8.654], [2.34, 0.419, 6.717], [0.546, 5.36, 13.076], [8.935, 7.883, 5.982], [7.305, 10.165, 7.568], [1.144, 9.462, 10.165], [9.502, 5.05, 12.705], [4.047, 4.688, 8.796], [1.264, 8.144, 6.482], [5.156, 1.198, 8.101], [0.493, 4.634, 6.381], [6.124, 7.873, 10.028], [7.73, 1.877, 11.331], [9.444, 4.322, 10.17], [9.471, 5.82, 8.129], [0.996, 1.225, 6.311], [10.416, 8.448, 5.578], [2.468, 3.846, 16.617], [2.024, 6.709, 6.235], [6.22, 2.295, 5.973], [6.49, 9.203, 6.52], [7.465, 2.416, 8.289], [5.609, 8.139, 7.376], [10.306, 7.221, 10.291], [2.268, 9.375, 6.194], [9.095, 1.773, 10.456], [5.518, 10.246, 5.786], [4.691, 5.476, 23.823], [0.624, 5.392, 20.028], [7.176, 10.725, 22.056], [8.651, 3.726, 23.443], [4.712, 7.123, 19.807], [1.189, 7.313, 18.431], [8.389, 1.876, 19.439], [1.926, 3.722, 22.057], [4.694, 8.974, 23.82], [7.173, 3.726, 22.06], [9.898, 3.734, 21.855], [4.694, 1.975, 23.82], [0.87, 4.078, 14.104], [6.061, 5.476, 22.35], [4.651, 10.727, 21.863], [5.939, 8.985, 20.212], [3.445, 8.822, 19.714], [1.926, 7.222, 22.059], [2.251, 1.97, 23.87], [9.946, 1.978, 23.809], [0.408, 1.915, 20.224], [0.812, 5.473, 22.342], [0.388, 3.42, 18.006], [7.505, 8.977, 23.871], [2.25, 5.47, 23.872], [0.686, 10.758, 17.884], [5.702, 7.44, 18.082], [3.292, 0.541, 18.358], [9.784, 10.83, 19.612], [0.816, 8.971, 22.34], [4.647, 7.228, 21.865], [5.667, 6.096, 15.674], [8.647, 5.66, 19.852], [5.574, 2.295, 13.099], [2.387, 2.609, 14.317], [8.683, 10.563, 17.615], [4.429, 4.436, 16.255], [0.816, 1.972, 22.339], [7.506, 1.974, 23.87], [3.379, 5.688, 19.564], [5.426, 1.968, 20.218], [9.927, 7.246, 19.611], [2.005, 2.064, 17.598], [2.251, 8.974, 23.871], [8.31, 9.957, 14.992], [7.175, 7.225, 22.061], [1.928, 10.723, 22.054], [9.975, 0.315, 15.933], [8.784, 2.179, 15.784], [5.799, 5.431, 20.259], [9.944, 5.478, 23.816], [4.534, 3.823, 19.763], [9.946, 8.974, 23.811], [8.652, 7.224, 23.444], [4.646, 3.731, 21.865], [9.899, 7.226, 21.855], [7.504, 5.475, 23.873], [3.396, 3.721, 23.449], [8.652, 10.724, 23.441], [6.063, 1.975, 22.349], [9.902, 10.726, 21.855], [3.398, 10.722, 23.446], [0.651, 9.161, 20.115], [1.866, 5.258, 18.18], [5.862, 10.6, 18.106], [1.972, 9.115, 18.405], [3.398, 7.221, 23.449], [6.064, 8.976, 22.348], [4.498, 10.548, 16.498], [6.136, 1.036, 15.736], [2.743, 3.279, 19.083], [4.713, 10.581, 19.792], [7.396, 8.841, 18.036], [2.279, 0.853, 13.426], [5.189, 3.977, 12.412], [8.422, 5.496, 15.466], [5.236, 3.406, 17.898], [7.127, 2.221, 17.165], [4.647, 7.498, 16.461], [8.335, 3.865, 17.7], [0.813, 1.954, 15.738], [0.404, 5.622, 16.756], [8.85, 7.484, 17.857], [1.43, 5.118, 11.761], [5.73, 8.948, 15.82], [7.738, 0.771, 12.459], [0.529, 9.457, 15.138], [9.97, 4.088, 15.988], [8.632, 9.036, 19.802], [0.793, 8.523, 13.559], [5.133, 5.983, 11.654], [6.424, 3.772, 15.723], [6.66, 9.981, 13.805], [9.43, 3.775, 19.665], [3.937, 3.996, 14.404], [3.481, 6.098, 16.97], [6.685, 5.09, 13.504], [3.356, 1.595, 15.976]]}, "run_times": ["melt and quench of 2 cells with the learned potential PET-MAD, 64 runs (170 atoms): 2,707 to 6,638 s each on 4 vCPUs (AMD EPYC, Intel Xeon).", "r²SCAN relaxation, 128 runs (170 atoms): 291 to 1,567 s each on 16 vCPUs (AMD EPYC, Intel Xeon).", "HSE06 single point, 4 runs (170 atoms): 476 to 1,054 s each on 16 vCPUs (AMD EPYC, Intel Xeon)."]}